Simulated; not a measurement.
{"formula": "LaRu2Si2", "space_group": "I4/mmm", "property": "Bader charges", "method": {"name": "r²SCAN, with Bader's analysis of the density", "program": "our DFT code", "known_error": "In our tests on over 100 crystals, our DFT code's and VASP's mean charges of an element differed by 0.01 e in the median, and by about 0.3 e at most, in perchlorates, where our DFT code's match a calculation with all the electrons."}, "notes": ["A Bader charge is not an oxidation state: in a salt it's usually smaller, and in an alloy it also counts how the atoms share the space.", "Our own script averages the atoms' charges, and gives any maximum of the density on a bond between two like atoms of a non-metal or metalloid to those atoms.", "Electrons between the atoms, as in an electride, count as an atom's unless the density has a maximum there."], "structure": {"cell": {"a": 4.228, "c": 10.001}, "sites": [["La", "2a", 0, 0, 0], ["Ru", "4d", 0, 0.5, 0.25], ["Si", "4e", 0, 0, 0.3583]], "relaxed_in": "r²SCAN", "starting_structure": "a calculated one from the Materials Project"}, "values": {"mean_charges_e": {"La": 1.6, "Ru": -1.01, "Si": 0.21}, "mean_basin_volumes_Å3": {"La": 20.5, "Ru": 19.4, "Si": 15.0}}, "ground_state": {"method": "r²SCAN", "program": "our DFT code", "energy_above_hull_meV_per_atom": 0, "magnetic_order": "none"}, "run_times": {"this_property": ["Our DFT code, r²SCAN single point with Bader charges (5 atoms, 972 k-points): 26 s on 4 vCPUs (Intel Xeon)."]}}